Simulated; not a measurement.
{"formula": "C26H28O4", "space_group": "P-1", "property": "relaxed structure and formation energy", "method": {"name": "r²SCAN+rVV10", "program": "dft", "known_error": "On molecular and organic crystals with hydrogen in our tests, none with a Hubbard U, it put 14 formation energies 0.1 eV per atom below their measured enthalpies, and made volumes 5% too small, on average. Its competing phases and elements may have used any of our builds. Put on one zero, their energies agreed within 0.13 meV per atom in nine of ten, but about one magnetic run in fifty ended in another state."}, "notes": ["The hull is built from a list of measured and predicted phases of these elements, in the same method. Most of those were relaxed by a learned potential and then loosely by DFT, which in a few left the potential's cell as it was.", "The formation energy leaves out zero-point energy, which matters with so much hydrogen.", "The cohesive energy is relative to free atoms, and not to free molecules.", "An organic compound can lie far above the hull and still keep, since its bonds change only over high barriers.", "The groups are judged by their atoms' distances, and leave out bonds to metals.", "A label such as C1 counts that element's sites, in the structure's order.", "The formation energy is relative to graphite, H₂ molecules and O₂ molecules.", "Our list of phases has no other structure of this formula, so none was compared.", "In a crystal of molecules, the gap in r²SCAN+rVV10 was typically 35 to 45% narrower than by G₀W₀ in our tests."], "values": {"formation_energy_eV_per_atom": -0.112, "energy_above_hull_meV_per_atom": 219, "cohesive_energy_eV_per_atom": 4.89, "band_gap_eV": 2.72, "gap_is_direct": false, "least_direct_gap_eV": 2.73, "density_g_per_cm3": 1.31, "volume_Å3_per_atom": 8.81, "magnetic_order": "none", "covalent_groups_of_non_metals_per_formula_unit": {"C26H28O4": 1}, "dimensions_of_bonding": 0, "is_polar": false, "nearest_neighbours_Å": {"C–H": 1.08, "C–C": 1.35, "C–O": 1.42}, "neighbours": {"C1, C3, C4, C5, C6, C8, C12 and C13": "1 H at 1.08 to 1.09 Å and 2 C at 1.35 to 1.49 Å (C–C–C 119 to 127°)", "C2 and C7": "3 C at 1.35 to 1.52 Å", "C9": "2 O at 1.42 and 1.43 Å and 2 C at 1.49 and 1.52 Å", "C10 and C11": "3 H at 1.09 to 1.10 Å and 1 O at 1.42 Å", "H1, H2, H3, H4, H5, H6, H7, H8, H9, H10, H11, H12, H13 and H14": "1 C at 1.08 to 1.10 Å", "O1 and O2": "2 C at 1.42 to 1.43 Å (115° apart)"}, "lowest_mixture_of_other_formulas": [{"formula": "CH4", "space_group": "I-43m", "share_of_atoms": 0.431, "formation_energy_eV_per_atom": -0.258, "structure_is_from": "the Materials Project"}, {"formula": "C", "share_of_atoms": 0.362}, {"formula": "H2O", "space_group": "R-3", "share_of_atoms": 0.207, "formation_energy_eV_per_atom": -1.067, "structure_is_from": "the Materials Project"}], "energy_above_that_mixture_meV_per_atom": 219}, "structure": {"cell": {"a": 6.306, "b": 7.424, "c": 11.3, "alpha": 97.14, "beta": 97.16, "gamma": 99.9}, "sites": [["C", "2i", -0.0047, 0.1245, 0.3807], ["C", "2i", 0.0081, 0.6526, 0.096], ["C", "2i", 0.003, 0.2574, 0.4793], ["C", "2i", 0.011, 0.8029, 0.1913], ["C", "2i", 0.1841, 0.4524, 0.9568], ["C", "2i", 0.188, 0.9183, 0.2553], ["C", "2i", 0.1851, 0.0636, 0.3536], ["C", "2i", 0.1993, 0.3328, 0.5542], ["C", "2i", 0.2182, 0.6116, 0.0565], ["C", "2i", 0.2452, 0.8444, 0.9266], ["C", "2i", 0.2936, 0.4217, 0.2083], ["C", "2i", 0.3816, 0.1442, 0.4282], ["C", "2i", 0.3889, 0.2754, 0.5282], ["H", "2i", 0.1448, 0.6973, 0.5005], ["H", "2i", 0.099, 0.894, 0.949], ["H", "2i", 0.1499, 0.1827, 0.7882], ["H", "2i", 0.1592, 0.9344, 0.6756], ["H", "2i", 0.1537, 0.4362, 0.2548], ["H", "2i", 0.2028, 0.4348, 0.6324], ["H", "2i", 0.2008, 0.7427, 0.8444], ["H", "2i", 0.2518, 0.296, 0.1416], ["H", "2i", 0.3341, 0.4231, 0.9275], ["H", "2i", 0.3479, 0.8992, 0.2365], ["H", "2i", 0.3642, 0.9612, 0.9117], ["H", "2i", 0.4297, 0.4089, 0.274], ["H", "2i", 0.4577, 0.6681, 0.4137], ["H", "2i", 0.4708, 0.9019, 0.5916], ["O", "2i", 0.3467, 0.7694, 0.0234], ["O", "2i", 0.3646, 0.5807, 0.1555]], "relaxed_in": "r²SCAN+rVV10", "before_relaxation": {"source": "a measured one from the Crystallography Open Database", "space_group": "P-1", "cell": {"a": 6.46, "b": 7.657, "c": 11.535, "alpha": 98.18, "beta": 95.08, "gamma": 101.03}, "sites": [["C", "2i", 0.0048, 0.1205, 0.3768], ["C", "2i", 0.0093, 0.6516, 0.0938], ["C", "2i", 0.0142, 0.253, 0.4731], ["C", "2i", 0.0145, 0.8025, 0.1888], ["C", "2i", 0.1777, 0.4499, 0.956], ["C", "2i", 0.1855, 0.9131, 0.2502], ["C", "2i", 0.1857, 0.0584, 0.3485], ["C", "2i", 0.2035, 0.3258, 0.5432], ["C", "2i", 0.214, 0.6091, 0.0535], ["C", "2i", 0.2545, 0.8334, 0.9266], ["C", "2i", 0.2794, 0.4321, 0.2039], ["C", "2i", 0.3758, 0.1361, 0.4194], ["C", "2i", 0.3843, 0.2673, 0.5166], ["H", "2i", 0.118, 0.711, 0.51], ["H", "2i", 0.118, 0.875, 0.942], ["H", "2i", 0.128, 0.182, 0.792], ["H", "2i", 0.131, 0.934, 0.673], ["H", "2i", 0.145, 0.442, 0.243], ["H", "2i", 0.21, 0.417, 0.608], ["H", "2i", 0.211, 0.746, 0.853], ["H", "2i", 0.242, 0.321, 0.15], ["H", "2i", 0.307, 0.423, 0.93], ["H", "2i", 0.326, 0.894, 0.232], ["H", "2i", 0.366, 0.93, 0.907], ["H", "2i", 0.387, 0.425, 0.265], ["H", "2i", 0.492, 0.68, 0.434], ["H", "2i", 0.493, 0.91, 0.6], ["O", "2i", 0.3441, 0.7612, 0.0199], ["O", "2i", 0.3534, 0.5819, 0.1493]]}}, "measured": ["Measured at 293 K: a = 6.460 Å, b = 7.657 Å, c = 11.535 Å, α = 98.18°, β = 95.08° and γ = 101.03° (Acta Crystallographica C, 1994; COD 2009903). The relaxed volume is 7.1% smaller. In the measured cell, the relaxed fractional coordinates put every atom but H within 0.15 Å of its measured place, and every H within 0.34 Å. A measured place of H is often rough, above all where it was found with X-rays, which hardly see H and put it too near the atom that it is bonded to."], "notes_on_the_results": {"notes": ["DFT reaches this structure both by itself and after a learned potential has taken the relaxation's first steps. No distortion of lower symmetry was looked for, except any that an order of spins or orbitals brings, so the crystal may be unstable against one.", "Its volume ends 7% smaller than in the measured structure from which it began. The calculation leaves out thermal and zero-point expansion.", "The strongest bonds, judged by their lengths, form separate C₂₆H₂₈O₄ groups, and the shortest contact between those is H–O at 2.22 Å. Between atoms other than H it is C–C at 3.29 Å.", "No moments survive from a start with parallel spins.", "The band gap is indirect, from the zone-boundary point k = (0, 0, 0.5) to a point near k = (−0.24, 0.23, 0.13). The least direct gap lies at the zone-boundary point k = (0, 0, 0.5). Here k is in the reciprocal axes of the conventional cell."]}, "run_times": {"relaxation_and_ground_state": ["The learned potential PET-MAD, first guess at the structure, which DFT may not use (58 atoms): 26 s on 4 vCPUs (Intel Xeon).", "r²SCAN+rVV10 single point, 2 runs (58 atoms, 18 k-points, spin-polarised): 10 to 19 s each on 16 vCPUs (Intel Xeon).", "r²SCAN+rVV10 relaxation, 5 runs (58 atoms): from 12 s (18 k-points, 2 steps) to 37 s (18 k-points, 13 steps) on 16 vCPUs, summing to 87 s.", "r²SCAN+rVV10 single point with band energies, 2 runs (58 atoms, 18 k-points): 16 s (bands at 111 k-points) and 21 s (bands at 68 k-points) on 16 vCPUs (Intel Xeon).", "Together these used 43 vCPU-minutes."]}}